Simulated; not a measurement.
{"formula": "KGdHgTe3", "space_group": "Cmcm", "property": "relaxed structure and formation energy", "method": {"name": "r²SCAN+rVV10", "program": "dft"}, "notes": ["A learned potential took the relaxation's first steps, and DFT finished it. No distortion of lower symmetry was looked for, except any that an order of spins or orbitals brings, so the crystal may be unstable against one.", "The values with spin–orbit coupling rest on a further run, with no atom moved and the spins started along c. All the others leave it out.", "The hull is built from a list of measured and predicted phases of these elements, in the same method. Most of those were relaxed by a learned potential and then loosely by DFT, which in a few left the potential's cell as it was.", "A label such as Te1 counts that element's sites, in the structure's order.", "Our list of phases has no other structure of this formula, so none was compared.", "Its gap is called direct or indirect in the zone of the magnetic cell, which is twice as large as the crystal's primitive cell and folds its bands.", "The gap in r²SCAN+rVV10 is typically 20 to 30% too narrow, by our tests.", "With spin–orbit coupling a gap in r²SCAN+rVV10 is usually too narrow, so it needn't be nearer the real one than the gap without.", "r²SCAN+rVV10 can choose the wrong magnetic order, or give one to a crystal that really has none."], "caution": "Some of these results are doubtful; see the notes after them.", "values": {"formation_energy_eV_per_atom": -1.136, "energy_above_hull_meV_per_atom": 10, "cohesive_energy_eV_per_atom": 3.38, "band_gap_eV": 1.27, "gap_is_direct": true, "least_direct_gap_eV": 1.27, "density_g_per_cm3": 6.39, "volume_Å3_per_atom": 33.8, "magnetic_order": "antiferromagnetic", "kind_of_order_is_decided_in_this_method": true, "net_moment_μB_per_formula_unit": 0.0, "formation_energy_with_spin_orbit_eV_per_atom": -1.141, "band_gap_with_spin_orbit_eV": 1.07, "dimensions_of_bonding": 3, "is_polar": false, "nearest_neighbours_Å": {"Hg–Te": 2.79, "Gd–Te": 3.13, "K–Te": 3.56}, "neighbours": {"K": "8 Te (2 at 3.56, 4 at 3.63 and 2 at 3.99 Å) and 2 Hg at 3.86 Å", "Gd": "6 Te (4 at 3.13 and 2 at 3.18 Å) and 4 Hg at 3.74 Å [GdTe₆ octahedron, angles 85 to 95°]", "Hg": "4 Te (2 at 2.79 and 2 at 2.88 Å) and 4 Gd at 3.74 Å [HgTe₄ tetrahedron, angles 101 to 115°]", "Te1": "2 Hg at 2.88 Å (101° apart), 2 Gd at 3.18 Å and 2 K at 3.56 Å", "Te2": "1 Hg at 2.79 Å, 2 Gd at 3.13 Å and 3 K (2 at 3.63 and 1 at 3.99 Å)"}, "lowest_mixture_of_other_formulas": [{"formula": "KGdTe2", "space_group": "R-3m", "share_of_atoms": 0.667, "formation_energy_eV_per_atom": -1.638, "structure_is_from": "the Materials Project"}, {"formula": "HgTe", "space_group": "F-43m", "share_of_atoms": 0.333, "formation_energy_eV_per_atom": -0.161, "structure_is_from": "the Materials Project"}], "energy_above_that_mixture_meV_per_atom": 10}, "structure": {"cell": {"a": 4.465, "b": 15.477, "c": 11.737}, "sites": [["K", "4c", 0, 0.2425, 0.25], ["Gd", "4a", 0, 0, 0], ["Hg", "4c", 0, 0.5392, 0.25], ["Te", "4c", 0, 0.9214, 0.25], ["Te", "8f", 0, 0.3635, 0.55]], "relaxed_in": "r²SCAN+rVV10", "before_relaxation": {"source": "a calculated one from the Open Quantum Materials Database", "space_group": "Cmcm", "cell": {"a": 4.514, "b": 16.011, "c": 11.872}, "sites": [["K", "4c", 0, 0.2438, 0.25], ["Gd", "4a", 0, 0, 0], ["Hg", "4c", 0, 0.5397, 0.25], ["Te", "4c", 0, 0.9235, 0.25], ["Te", "8f", 0, 0.3672, 0.5483]]}}, "notes_on_the_results": {"notes": ["Through its 6 Te, Gd shares edges with 2 Gd and 4 Hg, and corners with 2 Gd (Gd–Te–Gd 135°). Through its 4 Te, Hg shares edges with 4 Gd, and corners with 2 Hg (Hg–Te–Hg 101°). That count leaves out K.", "The formation energy is relative to bcc K, ferromagnetic hcp Gd, solid Hg and trigonal Te.", "Its band edges weren't searched for again with spin–orbit coupling, so its gap with that may be too wide."], "on_the_method": {"known_error": "On compounds with a large volume per atom in our tests, it missed measured formation enthalpies by 0.06 eV per atom and volumes by 1.7% on average. Its competing phases and elements may have used any of our builds. Put on one zero, their energies agreed within 0.13 meV per atom in nine of ten, but about one magnetic run in fifty ended in another state."}}, "run_times": {"relaxation_and_ground_state": ["The learned potential PET-OMat, first guess at the structure, which DFT may not use (12 atoms): 10 s on 4 vCPUs (AMD EPYC).", "r²SCAN+rVV10 single point, 6 runs (12 atoms, spin-polarised): from 23 s (30 k-points, light settings) to 44 s (48 k-points, light settings) on 4 vCPUs (Intel Xeon), summing to 3.0 min.", "r²SCAN+rVV10 single point, 10 runs (spin-polarised): from 7 s (24 atoms, 15 k-points, light settings) to 39 s (24 atoms, 72 k-points) on 16 vCPUs, summing to 3.1 min.", "r²SCAN+rVV10 relaxation (12 atoms, 24 k-points, spin-polarised, 7 steps): 35 s on 16 vCPUs (Intel Xeon).", "r²SCAN+rVV10 single point with band energies, 3 runs (24 atoms, spin-polarised): from 16 s (8 k-points, bands at 11 k-points) to 2.0 min (72 k-points, bands at 62 k-points) on 16 vCPUs (Intel Xeon), summing to 3.1 min.", "r²SCAN+rVV10+SOC single point with band energies (24 atoms, 8 k-points, bands at 11 k-points): 97 s on 16 vCPUs (Intel Xeon).", "Together these used 2.4 vCPU-hours."]}}